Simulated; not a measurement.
{"formula": "NaLiRuCl6", "space_group": "P-31c", "property": "magnetic ground state among collinear orders", "method": {"name": "r²SCAN", "program": "dft", "known_error": "On insulators without a U in our tests, it told rightly whether a magnet has a net moment or is an antiferromagnet in 124 of 135, missed measured ordered moments by 0.4 μB on average, and gave an order to 9 of 22 that really have none. Its competing phases and elements may have used any of our builds. Put on one zero, their energies agreed within 0.13 meV per atom in nine of ten, but about one magnetic run in fifty ended in another state."}, "notes": ["The moments are spins alone, and a site's is that within a sphere whose radius is about 0.4 of its atom's shortest bond. That holds only a third to three quarters of a 4d or 5d ion's spin.", "The nearest spins form triangles, whose three spins can't all be opposed. So a non-collinear order, which this search leaves out, may be lower."], "caution": "Some of these results are doubtful; see the notes after them.", "structure": {"cell": {"a": 6.315, "c": 11.975}, "sites": [["Na", "2b", 0, 0, 0], ["Li", "2c", "1/3", "2/3", 0.25], ["Ru", "2d", "2/3", "1/3", 0.25], ["Cl", "12i", 0.0233, 0.3717, 0.6373]], "relaxed_in": "r²SCAN", "starting_structure": "a calculated one from the Alexandria database"}, "values": {"magnetic_order": "antiferromagnetic", "kind_of_order_is_decided_in_this_method": true, "net_moment_μB_per_formula_unit": 0.0, "site_moments_μB": {"Ru": [1.33, -1.33], "Cl": [0.04, -0.04]}, "list_of_orders_from_another_structure_or_filling": [{"order": "the ground state's order (spins opposed in 2/3 of the Ru–Ru pairs at 6.32 Å, 3/4 at 7.00 Å and none at 7.02 Å)", "energy_meV_per_magnetic_atom": -3.5}, {"order": "spins opposed in 2/3 of the Ru–Ru pairs at 6.32 Å, 1/4 at 7.00 Å and all at 7.02 Å", "energy_meV_per_magnetic_atom": -2.7}, {"order": "spins opposed in none of the Ru–Ru pairs at 6.32 Å, all at 7.00 Å and all at 7.02 Å", "energy_meV_per_magnetic_atom": -1.2}, {"order": "parallel spins", "energy_meV_per_magnetic_atom": 0}]}, "ground_state": {"method": "r²SCAN", "program": "dft", "energy_above_hull_meV_per_atom": 15}, "notes_on_the_results": {"notes": ["By their coarse meshes of k-points, the list's energies can be several meV off.", "The runs in the list of orders had another structure, spin state or filling of the orbitals than the ground state, so their energies don't measure the coupling of its spins.", "Spins are opposed in 2/3 of the Ru–Ru pairs at 6.32 Å and in half at 7.01 Å. With its spins parallel, the net moment is 2.00 μB per formula unit, which counts the spin outside the spheres too.", "This is the lowest state found from 15 collinear starts. The list's distances and energies, per Ru, are from rougher runs with fewer k-points, on one structure close to the final one. With the two compared states relaxed and with the full k-points, this state lies 3.5 meV per Ru below parallel spins. The list leaves out further states, from +0.2 up.", "Parallel spins gain 70 meV per Ru on leaving the crystal's symmetry, under which the electrons share a degenerate level's orbitals equally. That comes from filling some of those orbitals rather than others, together with the distortion, and mostly from the filling if the atoms hardly move. The comparison of the orders allows for it.", "A distortion to a lower symmetry strains the crystal by up to 0.3% and shifts atoms by up to 0.02 Å, which is averaged out in the structure that is given.", "Without a U, the gap in r²SCAN of a compound with moments on an open d shell can be several times too narrow.", "The ground state leaves out spin–orbit coupling, which is strong on Ru, and can change or remove the moments, and with them the order and any gap."]}}